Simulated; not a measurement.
{"formula": "Nd2O2(CO3)", "space_group": "Cmcm", "property": "effective masses", "method": {"name": "r²SCAN without spin–orbit coupling or phonons, as the bare bands' conductivity masses, averaged over each edge's carriers at 300 K", "program": "Our DFT code and BoltzTraP2 26.3.1", "known_error": "We have no test with 4f electrons in the core, and in our tests against HSE06 with spin–orbit coupling, r²SCAN's mean masses were 8% off for the electrons of 12 semiconductors and 13% off for the holes of nine, which were mostly too light."}, "notes": ["A carrier's mass is the harmonic mean over directions.", "The distance to the next band is the least at one k-point, among the states within 0.1 eV of the edge.", "Real 4f levels, which are left out, can lie within the gap, and then take the place of a band edge.", "Coordinates of k are in the reciprocal axes of the conventional cell.", "The remaining notes are on the crystal's structure and ground state.", "Nd is calculated as trivalent, with its 4f electrons held in the core, so their moment and levels are left out. Its PAW file is pslibrary's, regenerated with an added f projector that was set by agreement with VASP.", "The gap in r²SCAN is usually too narrow, but the 4f levels that are left out, above all Pr's and Tb's, can really lie inside a wide gap, and make the real one narrower still."], "structure": {"cell": {"a": 3.928, "b": 7.062, "c": 15.689}, "sites": [["Nd", "8f", 0, 0.1646, 0.095], ["C", "4c", 0, 0.428, 0.25], ["O", "4c", 0, 0.2479, 0.25], ["O", "8f", 0, 0.1644, 0.5579], ["O", "8f", 0, 0.4854, 0.6776]], "relaxed_in": "r²SCAN", "starting_structure": "a calculated one from the Materials Project"}, "values": {"electron_mass_mₑ": 1.0, "electron_masses_by_direction_mₑ": {"along a": 0.74, "along b": 0.79, "along c": 2.6}, "electron_density_of_states_mass_mₑ": 1.7, "effective_density_of_conduction_states_at_300_K_per_cm3": 5.8e+19, "conduction_bottom_at": "near k = (0.3, 1, 0)", "distance_to_the_next_conduction_band_eV": 0.0, "hole_mass_mₑ": 1.9, "hole_masses_by_direction_mₑ": {"along c": 1.2, "along b": 2.3, "along a": 3.0}, "hole_density_of_states_mass_mₑ": 3.1, "effective_density_of_valence_states_at_300_K_per_cm3": 1.4e+20, "valence_top_at": "near k = (0.3, 1, 0)", "distance_to_the_next_valence_band_eV": 0.05}, "ground_state": {"method": "r²SCAN", "program": "our DFT code", "energy_above_hull_meV_per_atom": 0, "magnetic_order_without_4f_moments": "none"}, "run_times": {"this_property": ["Our DFT code, r²SCAN single point with band energies, 5 runs (16 atoms, 48 k-points): from 7 s (bands at 68 k-points) to 18 s (bands at 320 k-points) on 16 vCPUs, summing to 57 s.", "Our DFT code, r²SCAN single point with band energies (16 atoms, 48 k-points, bands at 2 k-points): 11 s on 4 vCPUs (Intel Xeon).", "BoltzTraP2, band interpolation and Boltzmann transport (16 atoms, 6 bands, 493 irreducible k-points): 11 s on 4 vCPUs (AMD EPYC).", "Together these used 17 vCPU-minutes."]}}